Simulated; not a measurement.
{"formula": "Bi2Se2S", "space_group": "Pnma", "property": "relaxed structure and formation energy", "method": {"name": "r²SCAN+rVV10", "program": "dft", "known_error": "On layered crystals in our tests, it missed measured formation enthalpies by 0.08 eV per atom and volumes by 1.9% on average. Its competing phases and elements may have used any of our builds. Put on one zero, their energies agreed within 0.13 meV per atom in nine of ten, but about one magnetic run in fifty ended in another state."}, "notes": ["A learned potential took the relaxation's first steps, and DFT finished it. No distortion of lower symmetry was looked for, except any that an order of spins or orbitals brings, so the crystal may be unstable against one.", "The values with spin–orbit coupling rest on a further run, with no atom moved. All the others leave it out. In our tests on four compounds of Pb, formation energies lay 0.12 eV per atom below measured enthalpies on average without the coupling, and 0.03 below with it.", "The hull is built from a list of measured and predicted phases of these elements, in the same method. Most of those were relaxed by a learned potential and then loosely by DFT, which in a few left the potential's cell as it was.", "Without spin–orbit coupling, which lowers free atoms of Tl, Pb, Bi and Po, the cohesive energy is too high.", "A label such as Bi1 counts that element's sites, in the structure's order.", "The formation energy is relative to rhombohedral Bi, trigonal Se and orthorhombic S₈.", "The relaxed crystal is itself among the listed phases, one from the Materials Project.", "Without spin–orbit coupling, the gap in r²SCAN+rVV10 of a compound of Pb, Bi or Po can be far wider than the real one, as it is in PbTe and Bi₂Te₃.", "With spin–orbit coupling a gap in r²SCAN+rVV10 is usually too narrow, so it needn't be nearer the real one than the gap without."], "caution": "Some of these results are doubtful; see the notes after them.", "structure": {"cell": {"a": 11.651, "b": 4.084, "c": 11.366}, "sites": [["Bi", "4c", 0.0131, 0.25, 0.1656], ["Bi", "4c", 0.3387, 0.25, 0.9627], ["Se", "4c", 0.0526, 0.25, 0.6337], ["Se", "4c", 0.2217, 0.25, 0.2994], ["S", "4c", 0.3815, 0.25, 0.5546]], "relaxed_in": "r²SCAN+rVV10", "before_relaxation": {"source": "a calculated one from the Materials Project", "space_group": "Pnma", "cell": {"a": 11.9, "b": 4.134, "c": 11.47}, "sites": [["Bi", "4c", 0.0158, 0.25, 0.1655], ["Bi", "4c", 0.3422, 0.25, 0.964], ["Se", "4c", 0.0526, 0.25, 0.6347], ["Se", "4c", 0.22, 0.25, 0.303], ["S", "4c", 0.3829, 0.25, 0.5543]]}}, "values": {"formation_energy_eV_per_atom": -0.436, "energy_above_hull_meV_per_atom": 9, "cohesive_energy_eV_per_atom": 3.15, "band_gap_eV": 1.27, "gap_is_direct": false, "least_direct_gap_eV": 1.28, "density_g_per_cm3": 7.47, "volume_Å3_per_atom": 27.04, "magnetic_order": "none", "formation_energy_with_spin_orbit_eV_per_atom": -0.326, "band_gap_with_spin_orbit_eV": 0.8, "least_direct_gap_with_spin_orbit_eV": 0.8, "dimensions_of_bonding": 2, "is_polar": false, "nearest_neighbours_Å": {"Bi–S": 2.7, "Bi–Se": 2.72}, "neighbours": {"Bi1": "3 S (2 at 2.70 and 1 at 2.93 Å) and 4 Se (1 at 2.87, 2 at 3.16 and 1 at 3.42 Å)", "Bi2": "5 Se (1 at 2.72, 2 at 2.85 and 2 at 3.09 Å)", "Se1": "5 Bi (1 at 2.72, 2 at 3.09 and 2 at 3.16 Å)", "Se2": "4 Bi (2 at 2.85, 1 at 2.87 and 1 at 3.42 Å)", "S": "3 Bi (2 at 2.70 and 1 at 2.93 Å)"}, "lowest_mixture_of_other_formulas": [{"formula": "Bi2Se3", "space_group": "R-3m", "share_of_atoms": 0.667, "formation_energy_eV_per_atom": -0.439, "structure_is_from": "the Materials Project"}, {"formula": "Bi2S3", "space_group": "Pnma", "share_of_atoms": 0.333, "formation_energy_eV_per_atom": -0.454, "structure_is_from": "the Materials Project"}], "energy_above_that_mixture_meV_per_atom": 8}, "notes_on_the_results": {"notes": ["Through its 4 Se and 3 S, Bi1 shares edges with 7 Bi, and corners with 6 Bi. Through its 5 Se, Bi2 shares edges with 7 Bi, and corners with 4 Bi (Bi–Se–Bi 100 to 169°).", "The strongest bonds, judged by their lengths, form layers, and the shortest contact between those is Bi–Se at 3.42 Å.", "The crystal lies 9 meV per atom above another structure of this formula, one built by analogy with a form of Bi₂Te₂S, in space group R-3m. That structure has a formation energy of −0.445 eV per atom and 28.0 Å³ per atom, and is listed with 5 atoms in its primitive cell. On its own mesh of k-points, that structure's gap is 0.6 eV in r²SCAN+rVV10 (a full calculation, which looks between those k-points, may find it up to 1 eV narrower, or closed).", "No moments survive from a start with parallel spins.", "The band gap is indirect, from a point near k = (0, 0, 0.2) to Γ. At their nearest, the two edges' k-points lie 0.11 Å⁻¹ apart. The least direct gap lies at a point near k = (0, 0, 0.17). Here k is in the reciprocal axes of the conventional cell.", "Its band edges weren't searched for again with spin–orbit coupling, so its gap with that may be too wide."]}, "run_times": {"relaxation_and_ground_state": ["The learned potential PET-MAD, first guess at the structure, which DFT may not use (20 atoms): 10 s on 4 vCPUs (AMD EPYC).", "r²SCAN+rVV10 single point, 2 runs (20 atoms): 13 s (12 k-points) and 35 s (20 k-points, spin-polarised) on 4 vCPUs (Intel Xeon 6975P-C).", "r²SCAN+rVV10 relaxation, 2 runs (20 atoms): 52 s (20 k-points, 10 steps) and 2.2 min (84 k-points, 5 steps) on 4 vCPUs (Intel Xeon).", "r²SCAN+rVV10 single point with band energies, 3 runs (20 atoms, 20 k-points): from 29 s (bands at 46 k-points) to 65 s (bands at 24 k-points) on 4 vCPUs (Intel Xeon), summing to 2.6 min.", "r²SCAN+rVV10+SOC single point with band energies (20 atoms, 12 k-points, bands at 15 k-points): 8.0 min on 4 vCPUs (AMD EPYC 7R43).", "Together these used 59 vCPU-minutes."]}}